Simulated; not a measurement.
{"property": "capture of carriers at a defect's level", "host": "Hf₀.₅Zr₀.₅O₂ in hafnia's polar orthorhombic form, with Hf and Zr in alternate (001) planes", "formula": "HfZrO4", "space_group": "Pc", "defect": "La on a site of Zr next to Ti on a site of Hf", "symbol": "La_Zr–Ti_Hf", "level": "(0/-1)", "series": ["Capture at the levels of La_Zr–Ti_Hf in Hf₀.₅Zr₀.₅O₂ in hafnia's polar orthorhombic form, with Hf and Zr in alternate (001) planes", "Capture at the (0/-1) level of La_Zr in Hf₀.₅Zr₀.₅O₂ in hafnia's polar orthorhombic form, with Hf and Zr in alternate (001) planes, alone and with a neighbouring defect", "Capture at the (0/-1) level of Ti_Hf in Hf₀.₅Zr₀.₅O₂ in hafnia's polar orthorhombic form, with Hf and Zr in alternate (001) planes, alone and with a neighbouring defect"], "method": "Every value is calculated by DFT, and not measured, in our plane-wave PAW DFT code. Each is under its method's name: the screened hybrid HSE06; DD-r²SCAN, which is r²SCAN with a share of 1/ε∞ = 0.205 of unscreened exact exchange; the middle-range hybrid HISS; or plain r²SCAN, whose gap is too narrow. The cell has 144 sites, on r²SCAN's lattice, with one mean-value k-point and smooth cutoffs centred on 510 eV (HSE06 and HISS) and 540 eV (DD-r²SCAN and r²SCAN). Each charge's start came from a search of many sites, shapes and spins in r²SCAN and HSE06, on an earlier build. HSE06 relaxed those starts. To find two states that a downhill path joins, one charge's structure is then given the other charge and relaxed. Each method relaxed both states at those spins, and followed each along the line through the minima, with closed shells kept unpolarised. Lower electronic states were searched for at both minima's structures, and not at the other points. The points take a looser SCF tolerance than the default, which moved a test's energy by under 0.2 meV. Where the carrier leaves its orbital on the defect, the difference of the two curves is extended as a straight line. Levels have Kumagai and Oba's correction (Phys. Rev. B 89, 195205), and count from that method's own band edges. The ions beyond the cell are added, as a second vibration that a point charge displaces, to the relaxation energies, Huang–Rhys factors, light, barriers and cross-sections. Cross-sections follow Alkauskas, Yan and Van de Walle (Phys. Rev. B 90, 075202), on each method's anharmonic curves. All take HSE06's electron–phonon coupling with the bands within 26 meV of the edge, uncorrected for the cell's charge, and a point charge's Sommerfeld factor at HSE06's harmonic mean mass. That analysis is by our own code. There is no spin–orbit coupling, dispersion term, vibrational entropy or narrowing of the gap by vibrations.", "lab_check": {"result": "This kind missed most of the marks that were set before it was compared with measurements. Only its levels passed. The figures are HSE06's, mostly for Si, Ge and GaN, and no gate oxide or silicon nitride was checked.", "levels": "Passed in HSE06 and DD-r²SCAN, and missed in the other two. 55 of 57 were found, and missed by 0.13 eV on average (10% of the gap), and by up to 0.67. DD-r²SCAN's missed by 0.13, HISS's by 0.18 and r²SCAN's by 0.28. Differences within a host missed by 0.14 eV, which is 90% of their mean size, though those over 0.2 eV had the right sign in 93% of pairs. The only three in oxides (Ga₂O₃ and ZnO) were all about 0.4 eV too shallow (34 to 71% of their depth). HSE06's gaps of GaN and AlN are 8% too narrow, and the other hybrids' 5 to 16% too wide. Oxides' gaps may be further off.", "relaxation_energies": "Missed. 20 were too large by 0.17 eV on average (53% of the measured mean), as an offset and not a factor, and the other hybrids' were larger still. In GaN about 0.07 eV of that comes from how the measured ones are defined. Changes within a host were good to 28%, and those over 0.1 eV had the right sign in 96% of pairs. Ten phonon energies were 37% too low, largely as they leave out the ions beyond the cell.", "light": "Missed. All 16 energies were too low, by 0.45 eV on average (17%; DD-r²SCAN's missed by 12% and HISS's by 11%) and by up to 1.3 in ZnO, though changes over 0.2 eV within a host all had the right sign. Ten widths in GaN were within 11% on average, but their order was unreliable.", "cross_sections": "Missed badly. 30 of 44 got a value. The 16 that release under three times their relaxation energy were off by a median factor of 10, and by up to 10⁵. The other 14 were off by a median factor of about 6,000, and by up to 10¹⁰ or more, nearly all too low, as were all 7 at attractive centres.", "barriers": "Missed. The cross-sections' own had a value for only 11, which missed by 0.02 eV on average, or as much as their size. Of the 16 classical barriers on the curves, 8 were under 0.1 eV, and the rest were 0.12 to 2.3 eV. So a high barrier or a small cross-section here doesn't show that the real capture is slow."}, "known_error": "A random sample, of 69 levels of 25 defects, was repeated in HSE06 in a cell about twice as large, at one k-point. In gaps over 2 eV the levels moved by 0.3% of the gap on average, the relaxation energies by 1.5% of their mean and the barriers by 5% of theirs. In narrower gaps those were 1.3%, 7% and 27%, the last mostly in a few cases. Cross-sections typically moved under twofold, but at worst by over 10⁵ (in Ge). By the later, fuller set of those repeats, about one in nine distances between the minima, and one in seven Huang–Rhys factors, moved by 10% or more. Searching 26 crossings in all coordinates changed their barriers by about 20% of their mean, and lowered 5 by over 0.1 eV. In a small cell, VASP's HSE06 repeated 172 sums of the two relaxation energies to 0.3% of their mean in the wider gaps, and to 0.5% in the narrower. In one more it ended in another electronic state, and was 55% higher. A barrier that rests on an extended curve is rough. Searching 61 defects again, with three times the random moves, found a lower state at 7 of their 183 stable charges (4%).", "definitions": "Q is the mass-weighted distance along the straight line from the higher charge's minimum (x = 0) to the lower's (x = 1). A charge's relaxation energy is its energy at the other's structure above its own minimum. Its phonon energy is from the cell's curvature along Q about that minimum, and its Huang–Rhys factor counts the phonons in its relaxation. A barrier on the curves is the least classical energy at which the two states meet, with the carrier at its band's edge. Tunnelling or a crossing off the line can make a real activation energy far lower, and a repulsive centre's field adds to it. Marcus's is (released − λ)²/4λ, for the mean relaxation energy λ, where the two are within twofold. A capture is inverted if it releases more than the final charge's relaxation energy. Light's energies are vertical ones, between the level and that band's edge. They're given where they lie in the gap and both charges keep the carrier on the defect, and don't show that it glows. A width is at half height, for a Gaussian. It takes one vibration along the line for all those in the cell, and so is narrower than they would give wherever soft and stiff ones both take part. A cross-section is for direct capture by many phonons alone, into one final structure, and is the coefficient over √(3kT/m), with the density-of-states mass. It leaves out capture through excited or hydrogen-like states, other vibrations, Auger capture and light, so a real one can be far larger. The carrier is taken to be in its band, though many oxides trap holes by themselves. A host's atom between the sites, with an empty site beside it, has sometimes just swung aside by about 1 Å, with its bonds whole. A small v is a vacancy.", "notes_with_values_in_HSE06_unless_they_name_another_method": ["In this host HSE06 traps a hole with no defect, about 0.35 eV from its band's edge. So a defect binds one only by as much as its level is deeper than that.", "Some of these results are doubtful; see the notes after them."], "band_gap_eV": {"HSE06": 5.62, "DD-r²SCAN": 6.33, "HISS": 6.49, "r²SCAN": 4.47}, "level_above_valence_band_eV": {"HSE06": 0.88, "DD-r²SCAN": 1.24, "HISS": 1.31, "r²SCAN": 0.28}, "distance_between_the_minima_u½Å": {"HSE06": 2.91, "DD-r²SCAN": 3.26, "HISS": 3.4, "r²SCAN": 2.77}, "longest_move_of_an_atom_Å": {"HSE06": 0.25, "DD-r²SCAN": 0.25, "HISS": 0.25, "r²SCAN": 0.21}, "part_of_each_relaxation_energy_from_ions_beyond_the_cell_eV": 0.29, "states": [{"charge": 0, "net_spin_μB": 1, "structure_in_HSE06": "One La lies on a 7-fold site of Zr, with 8 O at 2.31 to 2.82 Å. One Ti lies on a 7-fold site of Hf, with 7 O at 1.82 to 2.60 Å. Those two atoms are 3.70 Å apart.", "relaxation_is_a_rough_one_from_an_extended_curve_in": "HSE06 and r²SCAN", "relaxation_energy_eV": {"HSE06": 1.13, "DD-r²SCAN": 1.15, "HISS": 1.35, "r²SCAN": 0.82}, "phonon_energy_meV": {"HSE06": 31, "DD-r²SCAN": 29, "HISS": 30, "r²SCAN": 26}, "Huang_Rhys_factor": {"HSE06": 30.0, "DD-r²SCAN": 34.0, "HISS": 39.0, "r²SCAN": 24.0}}, {"charge": -1, "net_spin_μB": 0, "structure_in_HSE06": "One La lies on a 7-fold site of Zr, with 8 O at 2.26 to 2.86 Å. One Ti lies on a 7-fold site of Hf, with 7 O at 1.83 to 2.44 Å. Those two atoms are 3.66 Å apart.", "relaxation_energy_eV": {"HSE06": 1.49, "DD-r²SCAN": 1.43, "HISS": 1.54, "r²SCAN": 1.1}, "phonon_energy_meV": {"HSE06": 34, "DD-r²SCAN": 31, "HISS": 31, "r²SCAN": 30}, "Huang_Rhys_factor": {"HSE06": 38.0, "DD-r²SCAN": 41.0, "HISS": 44.0, "r²SCAN": 30.0}}], "electron_capture": {"reaction": "La_Zr–Ti_Hf(0) + e⁻ → La_Zr–Ti_Hf(-1)", "centre": "neutral", "energy_released_eV": {"HSE06": 4.74, "DD-r²SCAN": 5.09, "HISS": 5.18, "r²SCAN": 4.19}, "barrier_on_the_curves_eV": {"DD-r²SCAN": "over 2.5", "HISS": "over 2.5"}, "Marcus's_barrier_eV": {"HSE06": 2.26, "DD-r²SCAN": "over 2.5", "HISS": 2.42, "r²SCAN": "over 2.5"}, "emitted_light_eV": {"HSE06": 3.25, "DD-r²SCAN": 3.65, "HISS": 3.64, "r²SCAN": 3.09}, "its_width_at_0_K_eV": {"HSE06": 0.62, "DD-r²SCAN": 0.57, "HISS": 0.58, "r²SCAN": 0.53}, "absorbed_light_that_frees_the_carrier_eV": {"DD-r²SCAN": 6.24}, "doubts_on_the_cross_section": "In HSE06 the capture releases over three times its relaxation energy, where one vibration gives far too little, and other routes usually take over.", "direct_multiphonon_cross_section_at_300_K_cm²": {"HSE06": "under 1e-24", "DD-r²SCAN": "under 1e-24", "HISS": "under 1e-24", "r²SCAN": "under 1e-24"}, "in_HSE06": {"coupling_eV_per_u½Å": 0.015, "coupling_taken_at": "La_Zr–Ti_Hf(0)", "Sommerfeld_factor_at_300_K": 1.0}}, "hole_capture": {"reaction": "La_Zr–Ti_Hf(-1) + h⁺ → La_Zr–Ti_Hf(0)", "centre": "attractive", "energy_released_eV": {"HSE06": 0.88, "DD-r²SCAN": 1.24, "HISS": 1.31, "r²SCAN": 0.28}, "barrier_rests_on_an_extended_curve_in": "HSE06, DD-r²SCAN and r²SCAN", "barrier_on_the_curves_eV": {"HSE06": 0.02, "DD-r²SCAN": 0.0, "HISS": 0.0}, "Marcus's_barrier_eV": {"HSE06": 0.04, "DD-r²SCAN": 0.0, "HISS": 0.0, "r²SCAN": 0.12}, "emitted_light_eV": {"DD-r²SCAN": 0.09}, "absorbed_light_that_frees_the_carrier_eV": {"HSE06": 2.36, "DD-r²SCAN": 2.68, "HISS": 2.85, "r²SCAN": 1.38}, "doubts_on_the_cross_section": "An attractive centre often captures much faster through its hydrogen-like states.", "direct_multiphonon_cross_section_at_300_K_cm²": {"HSE06": 3.9e-15, "DD-r²SCAN": 9.7e-15, "HISS": 9.7e-15, "r²SCAN": 1.8e-16}, "its_range_among_the_hybrids_in_decades": 0.4, "in_HSE06": {"coupling_eV_per_u½Å": 0.0053, "coupling_taken_at": "La_Zr–Ti_Hf(0)", "Sommerfeld_factor_at_300_K": 9.0, "coefficient_at_300_K_cm³_per_s": 2.9e-08, "cross_section_cm²": {"150 K": 8e-15, "450 K": 2.5e-15}, "its_activation_energy_near_300_K_eV": -0.03}}, "agreement_between_methods": {"the_level_lies": {"in the gap's lower half": "HSE06, DD-r²SCAN, HISS and r²SCAN"}, "the_lower_barrier_on_the_curves_is": {"the hole's": "HSE06, DD-r²SCAN, HISS and r²SCAN"}, "the_electron's_capture_is": {"inverted": "HSE06, DD-r²SCAN, HISS and r²SCAN"}, "the_hole's_capture_is": {"not inverted": "HSE06, HISS and r²SCAN", "inverted": "DD-r²SCAN"}, "range_of_λ_among_the_hybrids_as_percent_of_its_mean": 11}, "atoms_in_HSE06": {"orbital_that_takes_the_carrier": "By Löwdin's projections at x = 0.5 and one k-point, which can make like atoms differ, it has 42% on O13 (mostly p), 29% on O2 (mostly p) and 6% on O14 (mostly p), and 9% on the half of the atoms that is furthest from the defect.", "bonds_and_near_distances_that_change_most_Å_from_0_to_-1": ["O2–O13 2.13 → 2.40", "O5–Ti1 2.123 → 2.362", "O13–Ti1 2.598 → 2.439", "O2–La1 2.393 → 2.262", "Hf1–O13 2.145 → 2.047", "O2–Ti1 1.919 → 1.827", "O6–Ti1 2.146 → 2.082"], "columns": "atom | place at x = 0, in Å from the defect's middle | move to x = 1, in Å | moments at x = 0 and 1, in μB | Bader charges likewise", "nearest_atoms": ["La1 | -0.05 1.25 1.36 | -0.03 0.07 0.02 | 0.03 0.00 | 2.21 2.19", "Ti1 | 0.05 -1.25 -1.36 | 0.12 0.04 0.12 | -0.01 0.00 | 2.41 2.41", "O1 | -0.72 0.31 -1.87 | 0.00 -0.02 -0.01 | 0.01 0.00 | -1.26 -1.29", "O2 | 0.77 -0.75 0.35 | -0.02 0.25 0.00 | 0.37 0.00 | -1.09 -1.27", "O3 | 1.12 -2.55 -2.38 | 0.01 0.01 -0.03 | 0.01 0.00 | -1.34 -1.36", "O4 | -1.16 -2.29 -0.06 | -0.01 0.03 0.02 | 0.00 0.00 | -1.34 -1.36", "O5 | -1.45 -2.23 -2.50 | -0.04 -0.06 -0.02 | 0.00 0.00 | -1.36 -1.36", "O6 | 1.81 -0.20 -1.99 | 0.04 -0.02 0.02 | 0.00 0.00 | -1.34 -1.34", "O7 | 1.30 2.56 2.70 | 0.00 0.02 0.03 | 0.00 0.00 | -1.38 -1.38", "O8 | -2.07 0.35 0.54 | -0.02 0.02 0.01 | 0.00 0.00 | -1.35 -1.35", "O9 | -0.84 0.36 3.41 | 0.00 0.02 0.02 | 0.00 0.00 | -1.37 -1.37", "O10 | 1.50 2.55 0.00 | 0.02 0.03 0.01 | 0.00 0.00 | -1.38 -1.38", "O11 | -1.32 2.86 0.01 | -0.01 0.03 -0.01 | 0.00 0.00 | -1.39 -1.39", "O12 | -1.47 2.82 2.68 | -0.03 0.04 0.03 | 0.01 0.00 | -1.37 -1.38", "O13 | 1.49 -2.75 0.20 | -0.03 -0.04 -0.10 | 0.50 0.00 | -1.03 -1.35", "Zr1 | 2.55 -1.28 1.39 | -0.10 -0.05 -0.10 | -0.01 0.00 | 2.73 2.73", "Hf1 | 2.82 -3.63 -1.23 | -0.03 0.00 0.03 | 0.01 0.00 | 2.77 2.77", "O14 | 3.30 -4.60 0.59 | 0.04 -0.05 0.01 | 0.04 0.00 | -1.35 -1.37"]}, "curves_in_HSE06": {"columns": "x | Q in u½Å | the cell's energy in eV above its own minimum, of La_Zr–Ti_Hf(0) | of La_Zr–Ti_Hf(-1). Brackets mark a point that the curve leaves out, as one charge's electrons are changing their state there or before it, and a dash one that wasn't obtained.", "points": ["-1.47 | -4.26 | 2.623 | (7.336)", "-1.10 | -3.21 | 1.419 | 5.402", "-0.75 | -2.17 | 0.617 | 3.713", "-0.39 | -1.12 | 0.157 | 2.322", "0.00 | 0.00 | 0.000 | 1.202", "0.25 | 0.73 | 0.060 | 0.674", "0.50 | 1.45 | 0.229 | 0.299", "0.75 | 2.18 | 0.483 | 0.075", "1.00 | 2.91 | (0.766) | 0.000", "1.34 | 3.90 | (0.967) | 0.140", "1.71 | 4.96 | – | 0.602", "2.08 | 6.03 | – | 1.404", "2.46 | 7.14 | – | 2.605"]}, "host_crystal": {"primitive_cell_Å": ["0.0000 5.0511 0.0000", "-0.0077 0.0000 5.0781", "5.2654 0.0000 -0.0080"], "supercell_matrix": [[-2, 1, -1], [1, -2, -1], [-1, -2, 1]], "nearest_image_Å": 12.5, "means_over_directions_in_r²SCAN": {"optical_permittivity": 4.88, "static_permittivity": 23.6, "mean_longitudinal_optical_phonon_meV": 83}, "masses_of_one_band_and_valley_in_HSE06": {"electron": {"density_of_states": 1.8, "harmonic_mean": 1.8}, "hole": {"density_of_states": 2.5, "harmonic_mean": 1.7}}}, "notes_on_the_results": {"notes_with_values_in_HSE06_unless_they_name_another_method": ["The search for starts, in HSE06 or r²SCAN, met a state well under its own lowest La_Zr–Ti_Hf(0), at this charge or another, in which the host had rearranged further or another defect had formed. That state wasn't taken as a start."]}, "run_times": ["HSE06 relaxation and search for lower electronic states in our DFT code, 3 runs (144 atoms): 29 to 35 s each on one H100.", "HSE06 in our DFT code: both charges' relaxations, the points of both curves, and the searches for lower electronic states (144 atoms): 210 s on one H100.", "HSE06 relaxation of the perfect supercell, and band edges in the primitive cell, in our DFT code (144 atoms): 24 s on one H200.", "HSE06 electron–phonon couplings with the band edges in our DFT code (144 atoms): 136 s on one H100.", "DD-r²SCAN in our DFT code: both charges' relaxations, the points of both curves, and the searches for lower electronic states (144 atoms): 274 s on one H100.", "DD-r²SCAN relaxation of the perfect supercell, and band edges in the primitive cell, in our DFT code (144 atoms): 24 s on one H200.", "HISS in our DFT code: both charges' relaxations, the points of both curves, and the searches for lower electronic states (144 atoms): 293 s on one H100.", "HISS relaxation of the perfect supercell, and band edges in the primitive cell, in our DFT code (144 atoms): 34 s on one H200.", "r²SCAN in our DFT code: both charges' relaxations, the points of both curves, and the searches for lower electronic states (144 atoms): 1,043 s on 32 vCPUs (Intel Xeon 6975P-C).", "r²SCAN relaxation of the perfect supercell, and band edges in the primitive cell, in our DFT code (144 atoms): 17 s on 32 vCPUs (AMD EPYC)."]}